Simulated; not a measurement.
{"formula": "Ca8PtN4", "space_group": "F-43m", "property": "large polarons", "method": {"name": "r²SCAN, by Fröhlich's model and Feynman's solution of it, from the band masses, the Born charges and the vibrations at Γ", "program": "dft", "known_error": "In our tests on six simple semiconductors and halides, the electrons' coupling lay within 20% of the value that follows from measurements in five (listed by Devreese, arXiv:cond-mat/0004497) and was half of it in CuCl (whose measured phonon we took from memory), and holes, edges of d or f bands and compounds of Pb, Bi or Po weren't tested."}, "notes": ["Spin–orbit coupling is left out. Where an edge is made of the levels of Pt, other than s levels, it can change that carrier's mass severalfold, and the other values change with the mass.", "Masses are in electron masses, at the polar phonons' energy from each band edge, and α is the Fröhlich coupling. The model leaves out short-range forces, which can trap a carrier whatever its α.", "Here k is in the reciprocal vectors of the cell that is given.", "The remaining notes are on the crystal's structure and ground state.", "With spin–orbit coupling a gap in r²SCAN is usually too narrow, so it needn't be nearer the real one than the gap without."], "caution": "Some of these results are doubtful; see the notes after them.", "structure": {"cell": {"a": 10.546}, "sites": [["Ca", "16e", 0.1454, 0.1454, 0.1454], ["Ca", "16e", 0.608, 0.608, 0.608], ["Pt", "4a", 0, 0, 0], ["N", "16e", 0.3765, 0.3765, 0.3765]], "relaxed_in": "r²SCAN", "starting_structure": "a calculated one from the Alexandria database"}, "values": {"electron_frohlich_coupling": null, "electron_polaron_binding_meV": null, "electron_polaron_mass_m_e": null, "hole_frohlich_coupling": 0.379, "hole_polaron_binding_meV": 16, "hole_polaron_mass_m_e": 0.56, "mean_longitudinal_polar_phonon_meV": 43}, "ground_state": {"method": "r²SCAN", "program": "dft", "energy_above_hull_meV_per_atom": 88, "magnetic_order": "none"}, "notes_on_the_results": {"notes": ["ε∞ is 12.17 and ε₀ is 19.2, and 1/ε∞ − 1/ε₀, as a mean over directions, is 0.0302. The longitudinal polar modes that screen most lie between 46 and 55 meV.", "Electrons, at a point near k = (0.67, 0.67, 0.02): the conductivity mass is 1.6, and α uses ⟨√m⟩² = 2.1. Summed over the polar modes, α is 0.80, and with a mean phonon of 43 meV the length √(ħ/2mω) is 6.5 Å. The polaron is bound by 34.8 meV, and its mass is 2.1. With the band's anisotropy, the coupling adds to the polaron's mass, to first order, as α = 1.59 would in a round band. By direction and band, the masses run from about 0.59 to 25 or more, so one mass stands for them only roughly. None of these numbers for the electrons counts as a value, since in some directions their band turns back short of the energy at which its mass is fitted, so that the fitted masses jump from one direction to the next, and since in r²SCAN another valley at Γ, or a flat stretch of the band, lies within 0.05 eV of their edge, and the model leaves that out.", "Holes, at Γ: the conductivity mass is 0.52, and α uses ⟨√m⟩² = 0.47. Summed over the polar modes, α is 0.38, and with a mean phonon of 43 meV the length √(ħ/2mω) is 13.8 Å. The polaron is bound by 16.4 meV, and its mass is 0.56. Another valley at W, 0.14 eV further from the gap, is left out.", "Each band within 0.12 eV of an edge is calculated out to 0.4 Å⁻¹ from it, and interpolated smoothly between the calculated directions. The conductivity mass is from the carriers' mean squared speed in those bands, by Boltzmann's weights. Their kT is set to two fifths of the phonons' energy, so that a parabolic band's current would be carried at that energy.", "For the coupling and the range of masses, a band is taken as a parabola in each direction, which understates α and the polaron's mass where it flattens further out. Where it doesn't reach the phonons' energy, the parabola is fitted where it comes nearest to that, and is rough. In the coupling, a split-off band counts by its Boltzmann factor at 300 K, or is left out if it's over 0.04 eV away and flat in some direction. A polaron's mass is the conductivity mass times the factor that Feynman's whole solution gives for the ellipsoid that best fits its band.", "With so narrow a calculated gap, ε∞ and a light band's mass can be far off, and the polarons' values with them.", "The remaining notes are on the crystal's structure and ground state.", "At its size, the gap in r²SCAN is typically 20 to 40% too narrow, by our tests, and can be under half the real one."]}, "run_times": {"this_property": ["r²SCAN DFPT Γ-point phonons, permittivity and Born charges with their ground state (13 atoms, 5×5×5 k-mesh, further k-points of its own for the field's response): 58 s on 16 vCPUs (Intel Xeon).", "r²SCAN single point with band energies (13 atoms, 5×5×5 k-mesh, bands at 197 k-points): 31 s on 16 vCPUs (Intel Xeon).", "r²SCAN single point with band energies, 7 runs (13 atoms, 5×5×5 k-mesh): from 13 s (bands at 1 k-point) to 50 s (bands at 49 k-points) on 4 vCPUs (Intel Xeon), summing to 2.6 min.", "Together these used 34 vCPU-minutes."]}}